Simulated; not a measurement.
{"formula": "Te3Cl2", "space_group": "P2_1/c", "property": "vacancy", "of": {"defect": "Te vacancy", "site": ["Te", "4e", 0.0096, 0.2462, 0.415], "charge": 0}, "method": {"name": "r²SCAN+rVV10 supercell, relaxed in a fixed cell", "program": "dft", "known_error": "In 25 pure metals the vacancy's energy was 0.3 eV from the measured one on average and up to 1.1 eV off, and five vacancies other than O's in compounds with a gap were 0.2 to 1.1 eV too low; no alloy or metallic compound was checked, and of magnetic compounds only two oxides, whose O vacancies were 0.3 and 0.9 eV too high."}, "notes": ["It is in a supercell of 60 atoms that repeats every 11.2 Å.", "In the compound the chemical potential of Te is at most its element's, and wherever it is lower, the vacancy costs less by as much.", "Only the neutral defect was calculated, though in a crystal with a gap a charged one may cost less.", "An element's sites are numbered in the order in which the structure lists them.", "The values leave out spin–orbit coupling.", "The remaining notes are on the crystal's structure and ground state.", "The gap in r²SCAN+rVV10 is typically 20 to 30% too narrow, by our tests."], "structure": {"cell": {"a": 7.111, "b": 8.686, "c": 11.315, "beta": 117.98}, "sites": [["Te", "4e", 0.0096, 0.2462, 0.415], ["Te", "4e", 0.3005, 0.6595, 0.3547], ["Te", "4e", 0.3063, 0.1469, 0.8295], ["Cl", "4e", 0.2188, 0.5128, 0.6683], ["Cl", "4e", 0.2432, 0.0094, 0.4857]], "relaxed_in": "r²SCAN+rVV10", "starting_structure": "a measured one from the Crystallography Open Database"}, "values": {"formation_energy_with_its_atom_put_in_its_element_eV": 1.16, "element_as": "trigonal Te (space group P3_121)", "change_of_net_moment_muB": 0.0}, "ground_state": {"method": "r²SCAN+rVV10", "program": "dft", "energy_above_hull_meV_per_atom": 0, "magnetic_order": "none"}, "notes_on_the_results": {"notes": ["Of the sites that DFT relaxed, the cheapest is Te1. With no atom moved, it would take 2.95 eV in a run without spin, and perhaps far less with spin.", "Relaxing moves the nearest atoms: 2 Cl by between 1.69 Å inwards and 0.44 Å outwards; 2 Te by 0.28 Å outwards on average. That counts only the distance from the site, and the whole move is up to 2.16 Å. The distances that shorten by 0.4 Å or more, to under 3.6 Å, are 1 Cl–Te from 3.60 to 2.39 Å, 1 Te–Te from 3.35 to 2.92 Å, 1 Cl–Te from 3.43 to 2.63 Å, 1 Cl–Te from 4.18 to 3.33 Å and 1 Cl–Cl from 5.07 to 3.51 Å.", "The crystal's gap in r²SCAN+rVV10 is 1.50 eV, and the vacancy leaves no level deep in it, and no free electrons or holes.", "A learned potential (PET-OMat) gave DFT its first guesses. It also pushed the atoms around this vacancy to look for other minima, and the lowest that it reached in that way led DFT to the form that counts. Such a search can miss a still lower one. From the undistorted crystal, DFT reached the same energy. Also relaxed: Te2, 0.05 eV higher (its largest move is Cl's 1.29 Å and its shortest new contact is Te–Te at 2.86 Å); Te3, 0.08 eV higher (its largest move is Te's 1.32 Å and its shortest new contact is Te–Te at 2.84 Å); Te1 from its first guess, 1.02 eV higher (its largest move is Cl's 0.55 Å and its shortest new contact is Cl–Te at 2.66 Å)."]}, "run_times": {"this_property": ["The learned potential PET-OMat, relaxations of a supercell with a vacancy (59 atoms, 3 defect positions): 63 s on 16 vCPUs (AMD EPYC).", "r²SCAN+rVV10 relaxation in a fixed cell, 9 runs (4 k-points): from 66 s (59 atoms, 6 steps) to 2.9 min (59 atoms, 19 steps) on 16 vCPUs (Intel Xeon), summing to 15 min.", "r²SCAN+rVV10 single point, 21 runs: from 13 s (20 atoms, 36 k-points) to 76 s (59 atoms, 12 k-points) on 16 vCPUs (Intel Xeon), summing to 18 min.", "r²SCAN+rVV10 single point (20 atoms, 12 k-points): 21 s on 4 vCPUs (Intel Xeon).", "Together these used 9.1 vCPU-hours.", "Its runs, timed or not, include those on the perfect crystal, but not any shared ones behind its element's energy."]}}